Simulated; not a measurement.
{"material": "amorphous La₀.₅Sc₀.₅O₀.₉₁N₀.₃₉ on GaN", "family": "amorphous insulators on GaN and silicon carbide", "design": {"channel": "GaN", "host": "La", "guest": "Sc", "share": 0.5, "nitrogen": 0.3}, "what": "one cell of amorphous La₀.₅Sc₀.₅O₀.₉₁N₀.₃₉", "formula": "La21Sc21N16O39", "method": "Quenched from the melt with the learned potential PET-MAD, which also gave the vibrations, and relaxed with its cell in r²SCAN (our DFT code). The gap with vibrations is from one snapshot, so its difference from the gap at rest is noisy. A gap is at Γ. It passes over one filled level for every 20 anions, and up to as many empty ones that are spread over fewer than ten atoms. The optical permittivity is from r²SCAN in VASP.", "check_against_measurements": {"summary": "Barriers for holes were compared with 18 photoemission values from three groups, mostly of simple oxides on GaN. A change of insulator within one group's values was 0.63 eV off, against 1.03 eV for predicting no change, but among the metal oxides alone it was hardly better than predicting no change. Barriers for electrons failed the same check (1.6 eV off, no better than no change), and oxynitrides, the interface's own dipole and the other properties are unchecked.", "properties": {"barrier for holes": {"bar": "missed, with an error in a change of 0.63 eV, where 0.5 was allowed and predicting no change gives 1.03", "least_change_taken_as_resolved": "0.65 eV"}}, "failed": {"barrier for electrons": "an error in a change of 1.63 eV, against a bar of 0.50 and 1.60 for predicting no change"}}, "known_limit": "Against 12 measured cases on GaN and SiC, ten of this method's conduction edges were within about 0.8 eV, as often high as low. MgO's was about 3 eV too low, and that of an oxide of Al and Ti 1.5 eV too high. So a change in the barrier for electrons between insulators was no better than predicting none.", "caveats": ["By our own rule, a cell is partly crystallised if its cations' strongest Bragg peak is over half a perfect crystal's. Glassy ones have 0.15 to 0.4 of it, and some lie between.", "The hybrid's gaps of these glasses can miss those of real films by about 2 eV either way. Silica's is 9.9 eV against a measured 8.9 (Afanas'ev and Stesmans, 2000), and MgO's barriers on GaN are 2.3 eV for holes and 0.1 for electrons, against a measured 1.2 and 2.8 (Supardan and colleagues, 2019)."], "quench_ps": 13.8, "partly_crystallised": false, "density_g_cm3": 4.989, "optical_permittivity_zz": 4.92, "gap_ev": {"r2scan": 2.577, "hse06": 3.368, "dielectric_dependent_pbe0": 3.759, "dielectric_dependent_pbe0_with_vibrations": 3.511}, "cations": {"La": {"anions_around": 6.143, "median_bond_angstrom": 2.489}, "Sc": {"anions_around": 4.905, "median_bond_angstrom": 2.105}}, "largest_force_left_ev_angstrom": 0.026, "structure_from_learned_potential": {"lattice_angstrom": [[11.676, 0.0, 0.0], [0.0, 11.676, 0.0], [0.0, 0.0, 11.676]], "sites_fractional": [["N", 0.4465, 0.9114, 0.631], ["La", 0.9071, 0.5976, 0.2614], ["O", 0.3671, 0.46, 0.9158], ["Sc", 0.6231, 0.9145, 0.6309], ["La", 0.3812, 0.4356, 0.1106], ["O", 0.3931, 0.6197, 0.1679], ["O", 0.2734, 0.8836, 0.8916], ["Sc", 0.2106, 0.9934, 0.3305], ["O", 0.1136, 0.8699, 0.2475], ["N", 0.587, 0.2172, 0.247], ["O", 0.0458, 0.7701, 0.926], ["O", 0.3512, 0.6667, 0.7784], ["N", 0.7995, 0.4551, 0.3589], ["O", 0.7748, 0.3197, 0.0849], ["La", 0.4452, 0.6925, 0.5813], ["La", 0.4148, 0.7387, 0.9785], ["O", 0.6404, 0.0898, 0.7007], ["O", 0.0028, 0.0522, 0.9667], ["La", 0.1459, 0.185, 0.5868], ["Sc", 0.7502, 0.3046, 0.885], ["N", 0.829, 0.1845, 0.4339], ["O", 0.839, 0.7048, 0.4254], ["La", 0.7013, 0.8317, 0.3422], ["La", 0.2599, 0.4793, 0.7406], ["La", 0.1862, 0.4522, 0.4162], ["O", 0.7701, 0.9455, 0.9936], ["N", 0.5489, 0.5122, 0.4112], ["Sc", 0.6868, 0.5346, 0.0408], ["O", 0.8192, 0.7332, 0.913], ["O", 0.02, 0.4278, 0.2308], ["O", 0.1693, 0.2576, 0.9905], ["O", 0.6456, 0.7408, 0.5985], ["Sc", 0.4568, 0.4229, 0.543], ["La", 0.4756, 0.1655, 0.625], ["O", 0.2711, 0.8677, 0.4328], ["Sc", 0.3635, 0.9717, 0.7736], ["Sc", 0.4381, 0.9259, 0.4414], ["O", 0.5441, 0.8919, 0.0055], ["N", 0.9588, 0.2006, 0.2181], ["Sc", 0.6, 0.2797, 0.0805], ["Sc", 0.0486, 0.1977, 0.8746], ["O", 0.5567, 0.2729, 0.4737], ["N", 0.7105, 0.8843, 0.7786], ["O", 0.4285, 0.235, 0.06], ["N", 0.6204, 0.4021, 0.9345], ["Sc", 0.6781, 0.1172, 0.3628], ["Sc", 0.5233, 0.4952, 0.8299], ["O", 0.9845, 0.128, 0.7231], ["N", 0.5983, 0.6451, 0.919], ["N", 0.8539, 0.6032, 0.7061], ["Sc", 0.5404, 0.6261, 0.268], ["La", 0.3415, 0.2409, 0.88], ["Sc", 0.929, 0.3733, 0.0842], ["O", 0.556, 0.5291, 0.6594], ["N", 0.3856, 0.0633, 0.3407], ["Sc", 0.6286, 0.0083, 0.8825], ["O", 0.2317, 0.0594, 0.1572], ["La", 0.9636, 0.416, 0.7029], ["Sc", 0.9208, 0.3288, 0.3704], ["O", 0.3224, 0.8469, 0.1271], ["La", 0.1503, 0.2333, 0.1826], ["O", 0.6185, 0.9852, 0.466], ["La", 0.9043, 0.9127, 0.8375], ["La", 0.4299, 0.0277, 0.1355], ["O", 0.2865, 0.11, 0.7153], ["La", 0.8262, 0.1011, 0.0942], ["La", 0.7201, 0.5536, 0.5343], ["Sc", 0.9437, 0.6273, 0.8905], ["La", 0.9858, 0.7031, 0.55], ["La", 0.2651, 0.7342, 0.2912], ["La", 0.1732, 0.7628, 0.773], ["O", 0.3267, 0.282, 0.5013], ["O", 0.6788, 0.1617, 0.9559], ["N", 0.034, 0.3602, 0.5165], ["Sc", 0.419, 0.2329, 0.3535], ["La", 0.8117, 0.1567, 0.6286], ["O", 0.1012, 0.095, 0.4066], ["N", 0.6906, 0.69, 0.1718], ["Sc", 0.71, 0.7047, 0.7721], ["N", 0.4926, 0.7747, 0.361], ["N", 0.3129, 0.5335, 0.5523], ["O", 0.1427, 0.308, 0.758], ["O", 0.0875, 0.6299, 0.3846], ["La", 0.1372, 0.9132, 0.058], ["O", 0.8813, 0.5344, 0.0347], ["O", 0.461, 0.0713, 0.8661], ["O", 0.4323, 0.3404, 0.7181], ["O", 0.9309, 0.3163, 0.9119], ["Sc", 0.6917, 0.7914, 0.0207], ["O", 0.7831, 0.3273, 0.715], ["O", 0.3011, 0.3441, 0.2698], ["Sc", 0.9338, 0.079, 0.3404], ["Sc", 0.6386, 0.3828, 0.326], ["O", 0.0851, 0.5767, 0.7818], ["N", 0.784, 0.003, 0.2726], ["O", 0.5791, 0.4543, 0.1663], ["O", 0.0236, 0.8447, 0.6719]]}, "structure_after_r2scan": {"lattice_angstrom": [[11.624, -0.438, 0.484], [-0.438, 12.058, 0.367], [0.484, 0.367, 11.232]], "sites_fractional": [["N", 0.4256, 0.885, 0.6475], ["La", 0.9223, 0.6043, 0.267], ["O", 0.3934, 0.4439, 0.9025], ["Sc", 0.6083, 0.9195, 0.6314], ["La", 0.4094, 0.4351, 0.1031], ["O", 0.3801, 0.6064, 0.1835], ["O", 0.2786, 0.8806, 0.8907], ["Sc", 0.1991, 0.989, 0.3421], ["O", 0.1002, 0.8533, 0.2705], ["N", 0.6228, 0.0919, 0.1701], ["O", 0.0504, 0.7753, 0.9228], ["O", 0.3292, 0.6573, 0.801], ["N", 0.8118, 0.4632, 0.3848], ["O", 0.7471, 0.3188, 0.175], ["La", 0.4411, 0.6795, 0.5958], ["La", 0.4052, 0.7328, 0.9743], ["O", 0.5737, 0.0693, 0.7161], ["O", 0.0284, 0.0636, 0.9776], ["La", 0.1393, 0.192, 0.5796], ["Sc", 0.7773, 0.3364, 0.876], ["N", 0.8083, 0.1822, 0.4511], ["O", 0.841, 0.7168, 0.4147], ["La", 0.697, 0.8312, 0.3478], ["La", 0.2366, 0.4739, 0.7817], ["La", 0.1965, 0.4519, 0.3955], ["O", 0.7709, 0.9515, 0.9889], ["N", 0.5578, 0.5139, 0.421], ["Sc", 0.6928, 0.5484, 0.0471], ["O", 0.8197, 0.7498, 0.9101], ["O", 0.016, 0.4423, 0.2245], ["O", 0.1987, 0.2727, 0.9335], ["O", 0.6456, 0.7556, 0.6014], ["Sc", 0.4397, 0.425, 0.5489], ["La", 0.4662, 0.1552, 0.5667], ["O", 0.238, 0.8543, 0.4572], ["Sc", 0.3907, 0.9851, 0.7906], ["Sc", 0.4117, 0.9127, 0.4595], ["O", 0.5444, 0.8795, 0.9852], ["N", 0.9615, 0.2137, 0.2228], ["Sc", 0.6175, 0.2453, 0.0839], ["Sc", 0.0483, 0.2125, 0.8648], ["O", 0.559, 0.2505, 0.3743], ["N", 0.7382, 0.9274, 0.7508], ["O", 0.4426, 0.2389, 0.1218], ["N", 0.6341, 0.4012, 0.9527], ["Sc", 0.6738, 0.111, 0.3422], ["Sc", 0.554, 0.5036, 0.837], ["O", 0.979, 0.121, 0.7291], ["N", 0.5979, 0.6478, 0.9229], ["N", 0.8277, 0.5981, 0.7316], ["Sc", 0.5318, 0.6238, 0.277], ["La", 0.3947, 0.2398, 0.8668], ["Sc", 0.9091, 0.3715, 0.1131], ["O", 0.5425, 0.5306, 0.6643], ["N", 0.3625, 0.0647, 0.3734], ["Sc", 0.64, 0.0157, 0.8891], ["O", 0.2234, 0.0555, 0.1668], ["La", 0.9786, 0.4616, 0.6403], ["Sc", 0.9173, 0.3281, 0.3708], ["O", 0.3126, 0.8344, 0.1294], ["La", 0.1496, 0.2244, 0.1376], ["O", 0.591, 0.9916, 0.4627], ["La", 0.926, 0.929, 0.8283], ["La", 0.4404, 0.0089, 0.1341], ["O", 0.3107, 0.113, 0.7234], ["La", 0.8365, 0.0942, 0.0934], ["La", 0.7226, 0.5682, 0.543], ["Sc", 0.9348, 0.6352, 0.8789], ["La", 0.0121, 0.8023, 0.4756], ["La", 0.2672, 0.7284, 0.3039], ["La", 0.1836, 0.7744, 0.7524], ["O", 0.333, 0.291, 0.4779], ["O", 0.7102, 0.1794, 0.9225], ["N", 0.0478, 0.3368, 0.4836], ["Sc", 0.3929, 0.2286, 0.3154], ["La", 0.7941, 0.1552, 0.6535], ["O", 0.0737, 0.0495, 0.4419], ["N", 0.6863, 0.6993, 0.1792], ["Sc", 0.7223, 0.7259, 0.7705], ["N", 0.4663, 0.7702, 0.3741], ["N", 0.2988, 0.5174, 0.5716], ["O", 0.0978, 0.3308, 0.7267], ["O", 0.0799, 0.6252, 0.4035], ["La", 0.138, 0.9058, 0.0591], ["O", 0.8696, 0.5268, 0.0304], ["O", 0.4588, 0.0723, 0.9306], ["O", 0.4712, 0.3075, 0.6809], ["O", 0.9273, 0.2949, 0.9576], ["Sc", 0.6888, 0.7963, 0.0227], ["O", 0.8161, 0.3391, 0.7028], ["O", 0.2731, 0.3371, 0.2469], ["Sc", 0.9284, 0.0918, 0.3618], ["Sc", 0.6544, 0.4008, 0.3247], ["O", 0.075, 0.5799, 0.7796], ["N", 0.8093, 0.9936, 0.2929], ["O", 0.581, 0.478, 0.184], ["O", 0.0232, 0.8405, 0.6689]]}, "run_times": ["r²SCAN and HSE06 on the channel's crystal in our DFT code (4 atoms): 11 s on 16 vCPUs (Intel Xeon).", "melt, quench and vibrations of the glass with PET-MAD, 6 runs (97 atoms): 1,672 to 2,139 s each on 4 vCPUs (AMD EPYC).", "r²SCAN relaxation of the glass in our DFT code, 6 runs (97 atoms): 268 to 889 s each on 16 vCPUs (AMD EPYC).", "levels of the glass in our DFT code, once with HSE06 and twice with dielectric-dependent PBE0, 6 runs (97 atoms): 283 to 752 s each on 16 vCPUs (AMD EPYC).", "melt and quench of the insulator on the channel with PET-MAD, 10 runs (282 atoms): 1,044 to 1,842 s each on 16 vCPUs (AMD EPYC, Intel Xeon).", "r²SCAN relaxation of the stack in our DFT code, 10 runs (372 atoms): 539 to 1,372 s each on 16 vCPUs (AMD EPYC, Intel Xeon)."]}